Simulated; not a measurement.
{"formula": "Sr3In4Sn4", "space_group": "Immm", "property": "electric field gradients and quadrupole couplings", "method": {"name": "r²SCAN", "program": "dft", "known_error": "In our tests on 74 crystals, 83 quadrupole couplings of various elements lay typically 10% from the measured ones, and within 25% four times in five, though small ones can be far off."}, "notes": ["The gradients are for atoms at rest. Vzz is the tensor's principal value of largest size. A coupling is the size of eQVzz/h, for the isotope's tabulated quadrupole moment Q (Stone, IAEA, INDC(NDS)-0833, 2021). A site's number counts its element's sites in the structure's order.", "Spin–orbit coupling is left out, which can move the gradients at and beside In and Sn. In our tests it moved some heavy elements' by next to nothing, and Bi's in Bi₂Se₃ by over half.", "The remaining notes are on the crystal's structure and ground state.", "r²SCAN puts grey tin, the reference for Sn, about 0.1 eV per atom too far below white tin, the metal (against the real difference in Mehl et al., arXiv:2010.07168). So a metal's formation energy can be about 0.1 eV too high for each Sn atom, as our fit to measured intermetallics also finds, with a wide scatter. That changes its energy above the hull only where elemental Sn is a competing phase."], "caution": "Some of these results are doubtful; see the notes after them.", "structure": {"cell": {"a": 5.13, "b": 8.057, "c": 16.453}, "sites": [["Sr", "2a", 0, 0, 0], ["Sr", "4j", 0.5, 0, 0.377], ["In", "8l", 0, 0.299, 0.3276], ["Sn", "4h", 0, 0.185, 0.5], ["Sn", "4i", 0, 0, 0.2127]], "relaxed_in": "r²SCAN", "starting_structure": "a calculated one from the Alexandria database"}, "values": {"sites": {"Sr1": {"Vzz_1e21_V_per_m2": 2.07, "asymmetry": 0.85, "isotope": "87Sr", "quadrupole_coupling_size_MHz": 15.3, "highest_NQR_line_MHz": 2.39}, "Sr2": {"Vzz_1e21_V_per_m2": 1.39, "asymmetry": 0.33, "isotope": "87Sr", "quadrupole_coupling_size_MHz": 10.2, "highest_NQR_line_MHz": 1.69}, "In": {"Vzz_1e21_V_per_m2": -4.12, "asymmetry": 0.26, "Vzz_axis": "at 29° to its shortest bond (to Sn)", "isotope": "115In", "quadrupole_coupling_size_MHz": 76.8, "highest_NQR_line_MHz": 12.7}, "Sn1": {"Vzz_1e21_V_per_m2": -20.2, "asymmetry": 0.07}, "Sn2": {"Vzz_1e21_V_per_m2": -13.4, "asymmetry": 0.33}}}, "ground_state": {"method": "r²SCAN", "program": "dft", "energy_above_hull_meV_per_atom": 60, "magnetic_order": "none"}, "notes_on_the_results": {"notes": ["By Löwdin's projections, In's p orbital along the axis of Vzz holds 0.66 electrons, and the two across it 0.61 each on average. These counts move charge from anions to cations, so they compare only between sites with like neighbours, and to about 0.03 electron. In our tests an imbalance of under 0.2 electron followed the gradient poorly.", "At Sr1, Sr2, Sn1 and Sn2, a coarser mesh of k-points may change the gradient by up to a quarter, or by 0.04 × 10²¹ V/m² where it is small.", "Where the asymmetry is near 1, Vzz's sign and axis say little."]}, "run_times": {"this_property": ["r²SCAN single point with electric field gradients (11 atoms, 648 k-points): 17 s on 16 vCPUs (AMD EPYC).", "r²SCAN single point with electric field gradients (11 atoms, 240 k-points): 24 s on 4 vCPUs (AMD EPYC).", "r²SCAN single point (11 atoms, 320 k-points): 14 s on 16 vCPUs (AMD EPYC).", "Together these used 9.9 vCPU-minutes."]}}